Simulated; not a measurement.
{"formula": "CuAlSe2", "space_group": "I-42d", "property": "pair of antisites", "of": {"defect": "Al and Cu on each other's sites", "charge": 0}, "method": {"name": "r²SCAN supercell, relaxed in a fixed cell", "program": "dft", "known_error": "It wasn't checked against measurement; in seven tests a larger cell changed it by up to 0.34 eV, and may change it by more where the two atoms aren't neighbours or leave their sites."}, "notes": ["Two nearby atoms of unlike elements, from among Al and Cu, were exchanged in a supercell of 64 atoms that repeats every 11.2 Å, and all atoms were relaxed in the fixed cell.", "Only the neutral defect was calculated, though in a crystal with a gap a charged one may cost less.", "The remaining notes are on the crystal's structure and ground state.", "r²SCAN puts Cu's and Ag's filled d levels too high, so such a compound's gap is typically 0.6 to 1.1 eV too narrow, and can close."], "values": {"energy_to_exchange_two_nearby_atoms_eV": 1.25}, "structure": {"cell": {"a": 5.595, "c": 11.049}, "sites": [["Cu", "4a", 0, 0, 0], ["Al", "4b", 0, 0, 0.5], ["Se", "8d", 0.2526, 0.25, 0.125]], "relaxed_in": "r²SCAN", "starting_structure": "a measured one from the Crystallography Open Database"}, "ground_state": {"method": "r²SCAN", "program": "dft", "energy_above_hull_meV_per_atom": 0, "magnetic_order": "none"}, "notes_on_the_results": {"notes": ["The cheapest pair is Al–Cu (3.96 Å), whose exchange takes 1.25 eV.", "The mean distance to the atoms that were nearest to each site goes from 2.40 to 2.40 Å with Cu on Al's site (4 Se) and from 2.42 to 2.43 Å with Al on Cu's site (4 Se).", "The crystal's gap in r²SCAN is 1.50 eV, and the swap leaves no level deep in it, and no free electrons or holes. Its filled levels lie up to about 0.3 eV above the valence band.", "A learned potential (PET-OMat) gave DFT its first guesses, and found no other low minimum by pushing the atoms around this pair, leaving aside any in which it goes back. Also relaxed: Al–Cu (3.93 Å), 0.01 eV higher."]}, "run_times": {"this_property": ["The learned potential PET-OMat, relaxations of a supercell with an antisite pair (64 atoms, 2 defect positions): 29 s on 16 vCPUs (AMD EPYC).", "r²SCAN relaxation in a fixed cell, 3 runs (64 atoms, 9 k-points, 4 steps): 47 to 51 s each on 16 vCPUs (AMD EPYC), summing to 2.5 min.", "r²SCAN single point, 6 runs (64 atoms): from 48 s (9 k-points, spin-polarised) to 96 s (16 k-points) on 16 vCPUs, summing to 6.9 min.", "r²SCAN single point, 2 runs (8 atoms): 6 s (72 k-points) and 9 s (128 k-points) on 4 vCPUs (Intel Xeon 6975P-C).", "Together these used 2.6 vCPU-hours.", "Its runs, timed or not, include those on the perfect crystal."]}}